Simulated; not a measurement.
{"formula": "Ta3Zn3C", "space_group": "Fd-3m", "property": "optical response and colour of a metal", "method": {"name": "r²SCAN", "program": "dft", "known_error": "In our tests on 21 metals, its reflectance near 633 nm missed the measured one by 4 percentage points in the median, but by 19 to 28 in copper, TiN and AuAl₂, and in an earlier test by 38 in VN."}, "notes": ["The spectrum is that of independent particles, without local fields or spin–orbit coupling. The free electrons' damping isn't calculated, but taken as 0.1 eV. The transitions between bands are smeared by 0.1 eV, and their lifetimes, which would smooth peaks and dips, are left out.", "A reflectance is a flat surface's at normal incidence, and the colour is that of its mirror reflection in daylight. They and ε are means over polarisations. The film is free-standing and has that mean ε, and the sunlight is AM1.5G. The sphere is far smaller than the wavelength, and a value for a range is a mean over photon energy.", "The lowest plasmon is taken as the first energy at which ε₁ rises through zero with an ε₂ under 2, or under 5 if that zero is sharp. The strongest peak of energy loss can lie far higher. Over 8 eV ε₁ often grazes zero, so the plasmon can be many eV wide, and another zero could have counted. Its energy hasn't been tested against measurement."], "structure": {"origin_choice": 2, "cell": {"a": 11.661}, "sites": [["Ta", "48f", 0.4446, 0.125, 0.125], ["Zn", "16c", 0, 0, 0], ["Zn", "32e", 0.2069, 0.2069, 0.2069], ["C", "16d", 0.5, 0.5, 0.5]], "relaxed_in": "r²SCAN", "starting_structure": "a calculated one from the Alexandria database"}, "values": {"unscreened_plasma_energy_of_free_electrons_eV": 1.81, "lowest_plasmon_eV": 18.16, "interband_onset_eV": null, "reflectance_percent": {"450 nm": 47, "550 nm": 48, "633 nm": 50, "650 nm": 50}, "permittivity_at_633_nm": {"ε1": 5.1, "ε2": 19}, "interband_ε2": {"0.5 eV": 70, "0.75 eV": 42, "1 eV": 43, "1.25 eV": 30, "1.5 eV": 23, "2 eV": 20, "3 eV": 14, "5 eV": 13}, "colour_CIELAB": {"L*": 76, "a*": 1, "b*": 2, "C*": 2}, "sunlight_absorbed_by_an_opaque_piece_percent": 46, "daylight_through_a_10_nm_film_percent": 24, "absorption_of_a_small_sphere_in_water_um2_per_um3": {"400 to 700 nm": 13, "700 to 1350 nm": 4.8}, "mean_interband_ε2_from_800_to_2500_nm": 39}, "ground_state": {"method": "r²SCAN", "program": "dft", "energy_above_hull_meV_per_atom": 0, "magnetic_order": "none"}, "notes_on_the_results": {"notes": ["The mean ε₁ first rises through zero at 0.32 eV, but with an ε₂ of 96 that is too damped to count as a plasmon. The lowest zero that is sharp, or has little loss, is the plasmon at 18.16 eV.", "The mean ε₂ of the transitions between bands is already over 1 at 0.3 eV, the lowest energy that is looked at, so no onset is given. A clear window, in which it stays under 1 just above the plasmon, is looked for only where the plasmon lies under 5 eV.", "The absorption of a small sphere of it in water has no strong, clear peak between 0.5 and 5 eV, but rises to 37 μm² per μm³ by 5 eV. The sphere's plasmon needs ε₁ near −3.5 and a small ε₂."]}, "run_times": {"this_property": ["r²SCAN single point with independent-particle optics (28 atoms, 6×6×6 k-mesh, 341 bands, k·p interpolation between the k-points): 6.0 min on 4 vCPUs (Intel Xeon)."]}}